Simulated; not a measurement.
{"formula": "HfS2I2", "space_group": "C2/m", "property": "spin–orbit splittings at the band edges", "method": {"name": "r²SCAN with spin–orbit coupling", "program": "dft", "known_error": "In our tests on 11 semiconductors with no atom heavier than tellurium, r²SCAN's split-off energies were typically 5% under the measured ones (in Carrier and Wei, arXiv:cond-mat/0403409), while its gaps are usually too narrow, and its spin splittings have had only one test against measurement (Sakano et al., arXiv:1205.3005)."}, "notes": ["The bands, and so the gap, were made self-consistent with spin–orbit coupling, with no atom moved.", "The crystal has an inversion, which with time reversal keeps every level twofold, so no band's spins are split.", "Coordinates of k are in the reciprocal axes of the conventional cell.", "The remaining notes are on the crystal's structure and ground state.", "The gap in r²SCAN+rVV10 is typically 20 to 30% too narrow, by our tests.", "With spin–orbit coupling a gap in r²SCAN+rVV10 is usually too narrow, so it needn't be nearer the real one than the gap without."], "values": {"r²SCAN_gap_without_the_coupling_eV": 1.81, "r²SCAN_gap_with_the_coupling_eV": 1.66, "valence_top_at": "zone-boundary point k = (0, 1, 0)", "conduction_bottom_at": "near k = (0.46, 0, −0.62)", "valence_spin_splitting_meV": 0, "valence_spin_splitting_coefficient_α_eV_Å": 0, "conduction_spin_splitting_meV": 0, "conduction_spin_splitting_coefficient_α_eV_Å": 0}, "structure": {"cell": {"a": 7.249, "b": 12.256, "c": 7.45, "beta": 110.29}, "sites": [["Hf", "4g", 0, 0.1356, 0], ["S", "4i", 0.1194, 0, 0.2854], ["S", "4i", 0.2884, 0, 0.111], ["I", "8j", 0.2598, 0.2996, 0.2438]], "relaxed_in": "r²SCAN+rVV10", "starting_structure": "a calculated one, made by putting other elements into a structure from the Materials Project or the Crystallography Open Database and relaxing it with the learned potential PET-OMat"}, "ground_state": {"method": "r²SCAN+rVV10", "program": "dft", "energy_above_hull_meV_per_atom": 37, "magnetic_order": "none"}, "notes_on_the_results": {"notes": ["Without the coupling, neither edge is a threefold level that lies clear of the other bands, so no split-off energy is given."]}, "run_times": {"this_property": ["r²SCAN single point, 2 runs (10 atoms): 13 s (32 k-points) and 21 s (135 k-points) on 4 vCPUs (Intel Xeon).", "r²SCAN single point with band energies (10 atoms, 32 k-points, bands at 78 k-points): 20 s on 16 vCPUs (Intel Xeon).", "r²SCAN single point with band energies, 2 runs (10 atoms, 32 k-points): 17 s (bands at 10 k-points) and 24 s (bands at 30 k-points) on 4 vCPUs (Intel Xeon).", "r²SCAN+SOC single point with band energies (10 atoms, 32 k-points, with a search for the band edges over many further k-points): 27 s on 16 vCPUs (Intel Xeon).", "Together these used 18 vCPU-minutes."]}}